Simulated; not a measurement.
{"formula": "C10H10MnN4O10", "space_group": "P2_1/c", "property": "effective masses", "method": {"name": "r²SCAN+rVV10 without spin–orbit coupling or phonons, as the bare bands' conductivity masses, averaged over each edge's carriers at 300 K", "program": "The DFT code and BoltzTraP2 26.3.1"}, "notes": ["A carrier's mass is the harmonic mean over directions.", "The distance to the next band is the least at one k-point, among the states within 0.1 eV of the edge.", "A density-of-states mass is that of one band with both spins which would hold as many carriers.", "The moments are held in their order, which a real crystal may have lost at 300 K. Another order, even of nearly the same energy, can halve or double a heavy mass.", "Values are capped at 50 mₑ. A heavier mass is only rough, and the interpolation's noise can make it far too light.", "Coordinates of k are in the reciprocal axes of the conventional cell.", "The remaining notes are on the crystal's structure and ground state.", "Without a U, the gap in r²SCAN+rVV10 of a compound with moments on an open d shell can be several times too narrow.", "r²SCAN+rVV10 can choose the wrong magnetic order, or give one to a crystal that really has none."], "caution": "Some of these results are doubtful; see the notes after them.", "values": {"electron_mass_mₑ": 6.1, "electron_masses_by_direction_mₑ": {"along a": 3.9, "along b": 6.7, "normal to the ab plane": 12}, "electron_density_of_states_mass_mₑ": 6.9, "effective_density_of_conduction_states_at_300_K_per_cm3": 4.5e+20, "conduction_bottom_at": "Γ", "distance_to_the_next_conduction_band_of_its_spin_eV": 0.0, "distance_to_the_conduction_bottom_of_the_other_spin_eV": 0.01, "hole_mass_mₑ": "over 50", "hole_masses_by_direction_mₑ": {"at 4° from a": "over 50", "at 4° from the normal to the ab plane": "over 50", "along b": "over 50"}, "hole_density_of_states_mass_mₑ": 18, "effective_density_of_valence_states_at_300_K_per_cm3": 2e+21, "valence_top_at": "zone-boundary point k = (0.5, 0.5, −0.5)", "distance_to_the_next_valence_band_of_its_spin_eV": 0.0, "distance_to_the_valence_top_of_the_other_spin_eV": 1.96}, "structure": {"cell": {"a": 4.879, "b": 22.874, "c": 6.34, "beta": 111.04}, "sites": [["Mn", "2a", 0, 0, 0], ["C", "4e", 0.1153, 0.1715, 0.2709], ["C", "4e", 0.163, 0.1127, 0.2446], ["C", "4e", 0.2794, 0.6322, 0.4768], ["C", "4e", 0.3006, 0.2194, 0.3971], ["C", "4e", 0.4284, 0.0764, 0.3417], ["O", "4e", 0.1519, 0.0432, 0.7524], ["O", "4e", 0.2145, 0.2302, 0.8772], ["O", "4e", 0.3452, 0.5986, 0.0125], ["O", "4e", 0.4126, 0.0247, 0.2689], ["O", "4e", 0.43, 0.7054, 0.9679], ["N", "4e", 0.0859, 0.5891, 0.4106], ["N", "4e", 0.165, 0.6821, 0.3704], ["H", "4e", -0.014, 0.0593, 0.627], ["H", "4e", 0.2603, 0.7226, 0.3969], ["H", "4e", 0.2795, 0.0191, 0.6985], ["H", "4e", 0.384, 0.6614, 0.977], ["H", "4e", 0.5009, 0.6284, 0.5969]], "relaxed_in": "r²SCAN+rVV10", "starting_structure": "a measured one from the Crystallography Open Database"}, "ground_state": {"method": "r²SCAN+rVV10", "program": "dft", "energy_above_hull_meV_per_atom": 120, "magnetic_order": "ferromagnetic", "kind_of_order_is_decided_in_this_method": false}, "notes_on_the_results": {"notes": ["Holes, whose edge lies at the zone-boundary point k = (0.5, 0.5, −0.5): 180 mₑ at 4° from a, 1000 at 4° from the normal to the ab plane and 1500 along b, with a harmonic mean of 420. Their density-of-states mass, that of one band with both spins which would hold as many carriers as all their valleys do, is 18.2 mₑ. Two bands of one spin meet at the edge, to within 5 meV. The other spin's edge lies about 1.96 eV lower.", "The gap of these bands, 1.68 eV, is well under HSE06's, 3.38, so their edges may be other states than the real ones, or have other shapes.", "The remaining notes are on the crystal's structure and ground state.", "Its volume ends 7% smaller than in the measured structure from which it began. The calculation leaves out thermal and zero-point expansion.", "The magnetic order is undecided, since the lowest states are too close to rank with confidence."], "on_the_method": {"known_error": "We have no test on magnets or on crystals of molecules or on bands as narrow as its electrons' and holes', whose masses depend strongly on the functional, and whose real carriers often hop as small polarons."}}, "run_times": {"this_property": ["r²SCAN+rVV10 single point with band energies, 7 runs (70 atoms, 60 k-points, spin-polarised): from 24 s (bands at 5 k-points) to 6.1 min (bands at 320 k-points) on 16 vCPUs, summing to 18 min.", "BoltzTraP2, band interpolation and Boltzmann transport (70 atoms, 12 bands, 478 irreducible k-points): 12 s on 4 vCPUs (Intel Xeon).", "Together these used 4.9 vCPU-hours."]}}